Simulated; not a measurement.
{"formula": "Cu3P", "space_group": "P6_3cm", "property": "Seebeck coefficient against doping and temperature", "of": {"carriers": "holes"}, "method": {"name": "Boltzmann equation at a constant relaxation time, on HSE06's bands with spin–orbit coupling, as our own script fitted them to its levels and r²SCAN's", "program": "The DFT code and BoltzTraP2 26.3.1", "known_error": "In our tests on five undoped semimetals at 300 K, it had the wrong sign in two, and missed the measured coefficients by 8 to 79 μV/K, while it gave another, Fe₂VAl, a false gap of about 1 eV. In later tests with the DFT code on ScAs and WSi₂, whose bands overlap by over 1 eV, it had the right signs, and missed their small coefficients by up to 7 μV/K. Our only test on a doped crystal whose bands overlap by over 0.1 eV in r²SCAN was Cu₃SbSe₄, which is really a semiconductor, and there it missed measured coefficients by up to 370 μV/K."}, "notes": ["BoltzTraP2 interpolated the bands from 600 k-points that symmetry leaves distinct, and misses further points near the edges by about 10 meV.", "Each mass is that of one parabolic band with as many holes and the same conductivity or Seebeck coefficient. Those are of the holes alone, and count the undoped crystal's own among them.", "The values without an axis are for grains of all orientations side by side.", "While one sign of carrier conducts, the coefficient depends on how the relaxation time changes with energy, and not on its length. The second set of values has scattering in proportion to the density of states, which in doped crystals missed measurements by more, nearly always falling short, and sometimes had the wrong sign. Among undoped semimetals it had the measured sign in CoSi, NbP, NbAs, TaAs and ScAs, but on r²SCAN's bands not in Fe₂VAl.", "Doping only moves the Fermi level in the static crystal's bands, which is crude at 10²¹ per cm³. Phonon drag and polarons are left out, and whether the crystal can be so doped or so heated isn't calculated.", "The remaining notes are on the crystal's structure and ground state.", "A real form can lie above another if it is made at high pressure or temperature. DFT can also misrank two forms, as r²SCAN puts rutile above anatase, and hcp Co above bcc."], "caution": "Some of these results are doubtful; see the notes after them.", "values": {"seebeck_coefficient_microvolt_per_K": null}, "structure": {"cell": {"a": 6.911, "c": 7.131}, "sites": [["Cu", "2a", 0, 0, 0], ["Cu", "4b", "1/3", "2/3", 0.138], ["Cu", "6c", 0.2725, 0, 0.25], ["Cu", "6c", 0.3827, 0, 0.9014], ["P", "6c", 0.3311, 0, 0.5763]], "relaxed_in": "r²SCAN", "starting_structure": "a calculated one from the Materials Project"}, "ground_state": {"method": "r²SCAN", "program": "dft", "energy_above_hull_meV_per_atom": 50, "magnetic_order": "none"}, "notes_on_the_results": {"notes": ["The fit to HSE06's levels misses by more than our check allows. So the figures are only a guide, and aren't counted as this crystal's values.", "The bands are r²SCAN's, corrected by a fit to HSE06's own levels at 60 k-points. Near the edges the fit misses a point that is left out of it by about 47 meV, on average.", "The bands have an overlap of 0.43 eV, against an overlap of 0.45 eV in r²SCAN with spin–orbit coupling. A narrow gap or an overlap can change much with the method, and these results with it.", "Within 0.3 eV of their top, the valence bands have maxima at a point near k = (0, 0, 0.33) (2 valleys), at a point near k = (0, 0, 0.35) (2 valleys, 0.05 eV lower), at A (one valley, in one spin–orbit branch, 0.13 eV lower), at a point near k = (0, 0, 0.4) (2 valleys, 0.17 eV lower) and further off at other points. Here k is in the reciprocal axes of the conventional cell. Near the valence band's top the fit misses one of HSE06's own levels by 116 meV, so a valley there may be only the fit's, and the holes' masses and coefficients may be well off. Near the conduction band's bottom the fit misses one of HSE06's own levels by 56 meV. Valleys with a barrier of under 15 meV between them count as one. Where the coupling parts the spins, a valley that is named for a point may lie beside it.", "If the real crystal has a gap, even HSE06 may leave it too narrow or closed, since the structure was relaxed without one, which can move the bonds that set it.", "The undoped crystal's own electrons and holes change the coefficient by 10 μV/K or more up to 10²¹ per cm³ at 300 K, up to 10²¹ at 600 K and up to 10²¹ at 900 K, and the second set's often at heavier doping and lower temperature too. Those values hang on the overlap, and on giving electrons and holes the same relaxation time.", "The undoped values hang on the overlap, and the coefficient above all on the assumption that electrons and holes have the same relaxation time. At 300 and 900 K the two sets disagree even in its sign, so the bands alone don't settle it.", "The highest power factor is sought among the dopings of 10¹⁷ to 10²¹ per cm³ that give the coefficient the carriers' own sign, and leave the Fermi level within 0.5 eV of the overlap. At 900 K it is still rising at one of those limits. At 300, 600 and 900 K its coefficient is under 100 μV/K in size, so the carriers' own conduction of heat would leave a poor thermoelectric.", "The remaining notes are on the crystal's structure and ground state.", "Another structure of this formula, one built by analogy with a form of Cu₃As, in space group I-43d, lies 39 meV per atom below the crystal."]}, "run_times": {"this_property": ["r²SCAN+SOC single point with band energies, 22 runs (24 atoms, 6×6×6 k-mesh): from 99 s (bands at 6 k-points) to 5.5 min (bands at 44 k-points) on 16 vCPUs (Intel Xeon), summing to 60 min.", "Gaussian-process model of a hybrid's correction to the bands, 5 runs: 3 to 8 s each on 4 vCPUs (AMD EPYC), summing to 26 s.", "HSE06+SOC single point with band energies, 9 runs (24 atoms, 3×3×3 k-mesh, bands at 6 k-points, light settings): 15 to 21 min each on 16 vCPUs (Intel Xeon), summing to 2.8 h.", "BoltzTraP2, band interpolation and Boltzmann transport (24 atoms, 20 bands, 600 irreducible k-points): 24 s on 4 vCPUs (AMD EPYC).", "BoltzTraP2, band interpolation and search for valleys (24 atoms, 20 bands, 600 irreducible k-points): 17 s on 4 vCPUs (AMD EPYC).", "Together these used 61 vCPU-hours."]}}